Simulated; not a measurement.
{"formula": "Y2CrN4", "space_group": "P2_1/m", "property": "effective masses", "method": {"name": "r²SCAN without spin–orbit coupling or phonons, as the bare bands' conductivity masses, averaged over each edge's carriers at 300 K", "program": "The DFT code and BoltzTraP2 26.3.1", "known_error": "We have no test on the edges of a gap that may lie between d levels, whose masses depend strongly on the functional."}, "notes": ["A carrier's mass is the harmonic mean over directions.", "The distance to the next band is the least at one k-point, among the states within 0.1 eV of the edge.", "Coordinates of k are in the reciprocal axes of the conventional cell.", "The remaining notes are on the crystal's structure and ground state.", "The gap in r²SCAN is typically 20 to 30% too narrow, by our tests."], "structure": {"cell": {"a": 5.474, "b": 5.429, "c": 6.606, "beta": 108.14}, "sites": [["Y", "2e", 0.2003, 0.25, 0.0369], ["Y", "2e", 0.273, 0.25, 0.5641], ["Cr", "2e", 0.7557, 0.25, 0.1989], ["N", "2e", 0.5513, 0.25, 0.3521], ["N", "2e", 0.586, 0.25, 0.936], ["N", "4f", 0.0323, 0.5055, 0.7427]], "relaxed_in": "r²SCAN", "starting_structure": "a calculated one from the Alexandria database"}, "values": {"electron_mass_mₑ": 1.6, "electron_masses_by_direction_mₑ": {"along b": 1.1, "at 3° from c": 1.5, "at 3° from the normal to the bc plane": 4.7}, "electron_density_of_states_mass_mₑ": 2.4, "effective_density_of_conduction_states_at_300_K_per_cm3": 9.1e+19, "conduction_bottom_at": "Γ", "distance_to_the_next_conduction_band_eV": 0.42, "hole_mass_mₑ": 1.6, "hole_masses_by_direction_mₑ": {"along b": 0.73, "at 4° from a": 3.1, "at 4° from the normal to the ab plane": 4.7}, "hole_density_of_states_mass_mₑ": 2.9, "effective_density_of_valence_states_at_300_K_per_cm3": 1.3e+20, "valence_top_at": "near k = (0.52, 0, −0.19)", "distance_to_the_next_valence_band_eV": 0.48}, "ground_state": {"method": "r²SCAN", "program": "dft", "energy_above_hull_meV_per_atom": 75, "magnetic_order": "none"}, "run_times": {"this_property": ["r²SCAN single point with band energies, 5 runs (14 atoms, 60 k-points): from 7 s (bands at 90 k-points) to 13 s (bands at 292 k-points) on 16 vCPUs (AMD EPYC), summing to 52 s.", "r²SCAN single point with band energies (14 atoms, 60 k-points, bands at 2 k-points): 9 s on 4 vCPUs (AMD EPYC).", "BoltzTraP2, band interpolation and Boltzmann transport (14 atoms, 3 bands, 595 irreducible k-points): 8 s on 4 vCPUs (AMD EPYC).", "Together these used 15 vCPU-minutes."]}}